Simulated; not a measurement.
{"formula": "Pd2Al", "space_group": "Pnma", "property": "lattice thermal conductivity", "of": {"temperature_K": 600}, "method": {"name": "the phonons' Boltzmann equation with three-phonon, four-phonon and isotope scattering but none by electrons, and wave-like tunnelling between branches, on forces from r²SCAN", "program": "The DFT code, phono3py 4.13 and FourPhonon 1.3, with our own scripts for the force constants", "known_error": "In our test on six metals, against the lattice's part in published calculations that have the electrons' scattering, three came within 15% and three were about 2 to 4 times too high, and four carbides and nitrides that we checked for their high values were 4 to 9 times too high."}, "notes": ["The conductivity is a mean over directions, for the perfect lattice as it is at 0 K, whether or not that survives to this temperature.", "The force constants were fitted to the forces in 118 randomly displaced supercells, without the long-range forces of Born charges, which need a gap.", "In r²SCAN the crystal has no gap, or one of under 0.1 eV. Heat that electrons carry, which is most of a good metal's, is left out, and so is their scattering of phonons. In our test, InAs, InSb and black phosphorus, whose calculated gaps are under 0.1 eV, came within 13% of their measured conductivities. Cu, TiC and θ-TaN came within 15% of the lattice's part in published calculations that have that scattering, but W was 4 times as high. Al was about 2 to 3.5 times as high as published even without it. TiN, HfN, TaC and NbC, which were checked for their high values, were 4 to 9 times as high as published lattice parts.", "The strongest bonds set the cubic forces' share, which says little of a loosely held atom.", "The carriers' medians are weighted by the heat that each mode carries, and that of the free path needn't be the product of the other two. These medians follow whichever modes still carry the heat, so more scattering can raise them.", "Branches are counted from the lowest at each wavevector.", "The phonons' mesh has 693 wavevectors, and a listed mode's share of the heat is that of all its equivalent wavevectors together. The modes nearest Γ also stand for the longer waves that the mesh misses, so their shares, and those of the lowest frequencies, depend on the mesh. The four-phonon rates are sampled at random, so the lifetime and share of a mode that is scattered mostly that way can be far off.", "Tunnelling between branches is in the conductivity, and is left out of the shares of the heat and of the medians. Tunnelling isn't calculated again for any figure in grains, with one isotope or without four-phonon scattering.", "The grains' walls are taken to scatter every phonon.", "The heat capacity and the diffusivity too are the vibrations' alone.", "The supercells' electrons are smeared by 0.2 eV, which weakens any anomaly that comes from the Fermi surface.", "Wavevectors q are in the reciprocal axes of the conventional cell."], "caution": "Some of these results are doubtful; see the notes after them.", "values": {"conductivity_W_per_m_K": 1.8, "conductivity_by_axis_W_per_m_K": {"a": 1.6, "b": 1.9, "c": 1.7}, "isotopically_pure_conductivity_W_per_m_K": 1.8, "conductivity_in_100_nm_grains_W_per_m_K": 1.5, "lattice_thermal_diffusivity_mm2_per_s": 0.62, "isochoric_heat_capacity_MJ_per_m3_K": 2.84, "heat_carriers": {"median_free_path_nm": 7.8, "median_speed_km_per_s": 2.3, "median_lifetime_ps": 2.6, "percent_of_heat_capacity_that_carries_half_the_heat": 1.1}, "frequency_below_which_heat_is_carried_cm-1": {"50%": 60, "90%": 140}, "percent_of_heat_by_frequency_cm-1": {"0 to 40": 29, "40 to 60": 23, "60 to 80": 12, "80 to 100": 11, "100 to 120": 9, "120 to 140": 6, "140 to 160": 4, "160 to 180": 3, "over 180": 3}, "percent_of_heat_by_branch": {"1": 18, "2": 18, "3": 26, "4": 5, "5": 6, "6": 2, "7 to 36": 25}, "modes_that_carry_the_most_heat": [{"branch": 3, "at": "q = (0, 1/11, 0)", "equivalent_wavevectors": 2, "frequency_cm-1": 38, "speed_km_per_s": 5.0, "lifetime_ps": 18, "percent_of_heat": 4.2}, {"branch": 3, "at": "q = (0, 0, 1/7)", "equivalent_wavevectors": 2, "frequency_cm-1": 32, "speed_km_per_s": 5.1, "lifetime_ps": 18, "percent_of_heat": 3.4}, {"branch": 3, "at": "q = (0, 1/11, 1/7)", "equivalent_wavevectors": 4, "frequency_cm-1": 50, "speed_km_per_s": 5.0, "lifetime_ps": 7.9, "percent_of_heat": 2.9}, {"branch": 3, "at": "q = (1/9, 1/11, 1/7)", "equivalent_wavevectors": 8, "frequency_cm-1": 60, "speed_km_per_s": 4.7, "lifetime_ps": 4.9, "percent_of_heat": 2.9}, {"branch": 3, "at": "q = (1/9, 0, 0)", "equivalent_wavevectors": 2, "frequency_cm-1": 34, "speed_km_per_s": 4.8, "lifetime_ps": 14, "percent_of_heat": 2.9}, {"branch": 3, "at": "q = (1/9, 0, 1/7)", "equivalent_wavevectors": 4, "frequency_cm-1": 44, "speed_km_per_s": 4.6, "lifetime_ps": 8.7, "percent_of_heat": 2.6}, {"branch": 3, "at": "q = (1/9, 1/11, 0)", "equivalent_wavevectors": 4, "frequency_cm-1": 53, "speed_km_per_s": 5.0, "lifetime_ps": 6.5, "percent_of_heat": 2.5}, {"branch": 2, "at": "q = (1/9, 1/11, 1/7)", "equivalent_wavevectors": 8, "frequency_cm-1": 31, "speed_km_per_s": 2.6, "lifetime_ps": 7.1, "percent_of_heat": 1.3}], "heat_capacity_weighted_anharmonic_linewidth_percent_of_frequency": 4.9, "cubic_forces_at_classical_thermal_displacements_percent_of_harmonic": 27, "four_phonon_percent_of_heat_carrying_phonons_scattering": 16, "tunnelling_percent_of_conductivity": 15}, "structure": {"cell": {"a": 5.422, "b": 4.068, "c": 7.8}, "sites": [["Pd", "4c", 0.0425, 0.25, 0.2114], ["Pd", "4c", 0.1647, 0.25, 0.5667], ["Al", "4c", 0.1949, 0.25, 0.8951]], "relaxed_in": "r²SCAN", "starting_structure": "a calculated one from the Materials Project"}, "ground_state": {"method": "r²SCAN", "program": "dft", "energy_above_hull_meV_per_atom": 0, "magnetic_order": "none"}, "notes_on_the_results": {"notes": ["The conductivity would be 17% higher without four-phonon scattering, and unchanged in the relaxation-time approximation.", "Our own correction for the longest sound waves, which phono3py's mesh samples poorly, gives 11% of the conductivity.", "At 600 K its phonons are strongly damped. Heat then also shifts their frequencies, which is left out, and can change the value by a third or more.", "A separate calculation of its harmonic spectrum, by frozen waves, found no imaginary mode at its own wavevectors.", "The remaining notes are on the crystal's structure and ground state.", "Learned potentials relaxed some other structures of this formula and put them higher, and DFT didn't calculate them, so one may still be lower."]}, "run_times": {"this_property": ["Drawing of randomly displaced supercells: 2 s on 4 vCPUs (AMD EPYC).", "r²SCAN single point, 122 runs: from 18 s (36 atoms, 30 k-points) to 1.7 min (60 atoms, 4×4×4 k-mesh) on 16 vCPUs (AMD EPYC), summing to 77 min.", "phono3py and FourPhonon, phonon Boltzmann transport with three-phonon scattering and randomly sampled four-phonon processes, after a fit of force constants to given forces (12 atoms, 693 three-phonon q-points): 2.5 min on 16 vCPUs (Intel Xeon).", "Together these used 21 vCPU-hours."]}}